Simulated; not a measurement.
{"formula": "V3S", "space_group": "P4_2/nbc", "property": "relaxed structure and formation energy", "method": {"name": "r²SCAN", "program": "dft", "known_error": "On compounds other than oxides and halides in our tests, it missed measured formation enthalpies by 0.06 eV per atom and volumes by 1.6% on average. Its competing phases and elements may have used one too. Put on one zero, their energies agreed within 0.13 meV per atom in nine of ten, but about one magnetic run in fifty ended in another state."}, "notes": ["A learned potential took the relaxation's first steps, and DFT finished it. No distortion of lower symmetry was looked for, except any that an order of spins or orbitals brings, so the crystal may be unstable against one.", "The hull is built from a list of measured and predicted phases of these elements, in the same method. Most of those were relaxed by a learned potential and then loosely by DFT, which in a few left the potential's cell as it was.", "In our tests the cohesive energies of 22 transition metals missed by 0.4 eV per atom on average, and a compound carries its elements' errors in proportion.", "The states at the Fermi level are averaged over about 0.1 eV.", "A label such as V1 counts that element's sites, in the structure's order.", "The formation energy is relative to bcc V and orthorhombic S₈."], "values": {"formation_energy_eV_per_atom": -0.628, "energy_above_hull_meV_per_atom": 32, "cohesive_energy_eV_per_atom": 4.87, "band_gap_eV": 0.0, "states_at_fermi_level_per_eV_per_atom": 0.63, "unenhanced_sommerfeld_coefficient_mJ_per_K2_per_mol_of_atoms": 1.48, "density_g_per_cm3": 6.17, "volume_Å3_per_atom": 12.44, "magnetic_order": "none", "dimensions_of_bonding": 3, "is_polar": false, "nearest_neighbours_Å": {"V–S": 2.35}, "neighbours": {"V1": "4 S (2 at 2.37 and 2 at 2.38 Å) and 11 V at 2.61 to 3.03 Å", "V2": "2 S at 2.35 Å (143° apart) and 11 V at 2.61 to 3.03 Å [2 more S at 2.99 Å]", "V3": "2 S at 2.35 Å and 12 V (1 at 2.35 and 11 at 2.72 to 2.91 Å)", "S": "8 V (4 at 2.35, 2 at 2.37 and 2 at 2.38 Å)"}, "lowest_mixture_of_other_formulas": [{"formula": "VS", "space_group": "P6_3/mmc", "share_of_atoms": 0.5, "formation_energy_eV_per_atom": -1.319, "structure_is_from": "the Materials Project"}, {"formula": "V", "share_of_atoms": 0.5}], "energy_above_that_mixture_meV_per_atom": 32}, "measured": ["Measured on V3S (I-42m): volume 12.86 Å³/atom (diffraction)."], "structure": {"origin_choice": 2, "cell": {"a": 9.277, "c": 4.624}, "sites": [["V", "8h", 0.6026, 0.25, 0], ["V", "8j", 0.0471, 0.0471, 0.25], ["V", "8j", 0.6603, 0.6603, 0.25], ["S", "8i", 0.541, 0.25, 0.5]], "relaxed_in": "r²SCAN", "before_relaxation": {"source": "a calculated one from the Materials Project", "space_group": "P4_2/nbc", "origin_choice": 2, "cell": {"a": 9.29, "c": 4.629}, "sites": [["V", "8h", 0.6024, 0.25, 0], ["V", "8j", 0.0469, 0.0469, 0.25], ["V", "8j", 0.6604, 0.6604, 0.25], ["S", "8i", 0.541, 0.25, 0.5]]}}, "notes_on_the_results": {"notes": ["Through its 4 S, V1 shares edges with 5 V, and corners with 18 V (V–S–V 67 to 152°). Through their 2 S, V2 and V3 each share corners with 14 V (V–S–V 67 to 149°).", "Another structure of this formula, a measured one (COD 2310928) in space group I-42m, lies 12 meV per atom above the crystal.", "The relaxed crystal is itself among the listed phases, one from the Materials Project, and the Materials Project or the COD lists a sample in its space group.", "No lower state came from starting with parallel or opposed spins."]}, "run_times": {"relaxation_and_ground_state": ["The learned potential PET-OMat, first guess at the structure, which DFT may not use (32 atoms): 9 s on 4 vCPUs (Intel Xeon).", "r²SCAN single point, 3 runs (32 atoms): from 27 s (80 k-points, light settings) to 43 s (24 k-points, spin-polarised) on 4 vCPUs (AMD EPYC), summing to 97 s.", "r²SCAN single point, 19 runs: from 13 s to 62 s (both of those: 32 atoms, 80 k-points, spin-polarised, light settings) on 16 vCPUs, summing to 9.4 min.", "r²SCAN relaxation (32 atoms, 108 k-points, 5 steps): 22 s on 16 vCPUs (AMD EPYC).", "r²SCAN single point with band energies (32 atoms, 108 k-points, bands at 77 k-points): 40 s on 16 vCPUs (AMD EPYC).", "Together these used 2.9 vCPU-hours."]}}